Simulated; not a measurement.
{"formula": "SrPdV2O8", "space_group": "P-3m1", "property": "refractive index and optical absorption", "method": {"name": "r²SCAN by independent particles, moved to HSE06's gap, without excitons, local fields, phonons or spin–orbit coupling", "program": "dft", "known_error": "In our tests on 54 crystals with direct gaps over 1.2 eV, it missed the refractive index measured below the gap by 3% on average, while Abbe numbers were about a quarter too high, and absorption near the edge was often only half the measured."}, "notes": ["If this gap lies between the filled and the empty d levels of Pd, excitations within that shell can absorb light far below it.", "The onsets share the error of HSE06's gap. We have no test on such crystals, and in our tests on nine compounds of Pd, Pt or Ir without moments, none an oxide, fluoride or chloride, HSE06 missed the measured gap by 0.3 eV on average, either way.", "The remaining notes are on the crystal's structure and ground state.", "In our tests on compounds of Rh, Ir, Pd, Pt or Au with oxygen or a halogen, the gap in r²SCAN was typically 30 to 50% narrower than HSE06's, which may itself be too wide."], "values": {"refractive_index_at_long_wavelengths": 2.19, "electronic_permittivity": 4.78, "refractive_index_at_589_nm": 2.31, "refractive_index_at_589_nm_by_polarisation": {"across c": 2.34, "along c": 2.25}, "birefringence_at_long_wavelengths": 0.035, "birefringence_at_589_nm": 0.091, "abbe_number": 11, "onset_of_direct_absorption_at_1_per_μm_eV": 3.26, "onset_above_band_gap_eV": 0.05, "onset_of_direct_absorption_at_10_per_μm_eV": 3.31, "direct_absorption_at_589_nm_per_μm": 0, "efficiency_of_an_ideal_solar_cell_0.5_μm_thick_by_direct_absorption_percent": 2.4}, "structure": {"cell": {"a": 5.498, "c": 6.756}, "sites": [["Sr", "1a", 0, 0, 0], ["Pd", "1b", 0, 0, 0.5], ["V", "2d", "1/3", "2/3", 0.2482], ["O", "2d", "1/3", "2/3", 0.0063], ["O", "6i", 0.1583, 0.8417, 0.3158]], "relaxed_in": "r²SCAN", "starting_structure": "a calculated one from the Alexandria database"}, "ground_state": {"method": "r²SCAN", "program": "dft", "energy_above_hull_meV_per_atom": 70, "magnetic_order": "none"}, "notes_on_the_results": {"notes": ["Every transition is moved up by 1.23 eV, which makes the least direct gap 3.26 eV, as in HSE06. The band gap in HSE06 is 3.22 eV, and without phonons nothing is absorbed between the two.", "The transition across r²SCAN's least direct gap, at M, is forbidden or nearly so: its Kane energy 2|p|²/m is under 0.01 eV. No transition at that point up to 3.0 eV higher has a mean Kane energy of 1 eV. But absorption is strong just above that gap, so the transition across the least direct gap doesn't describe the edge.", "The polarisations' onsets lie close together: their spread, from where one reaches 1 per μm to where all do, is 0.06 eV.", "Up to 10 eV, the mean ε₂, smoothed by 0.1 eV, has 5 peaks, of which the lowest in energy and the most prominent are 6.2 at 4.1 eV, 6.0 at 5.6 eV, 9.1 at 6.8 eV and 6.5 at 7.5 eV."]}, "run_times": {"this_property": ["HSE06 single point with band energies (12 atoms, 72 k-points, bands at 2 k-points): 21 s on 16 vCPUs (AMD EPYC).", "r²SCAN single point with independent-particle optics (12 atoms, 100 k-points, 109 bands, k·p interpolation between the k-points): 47 s on 4 vCPUs (AMD EPYC).", "r²SCAN single point with independent-particle optics (12 atoms, 100 k-points, 1 k-point for the optics, 38 empty bands): 13 s on 4 vCPUs (AMD EPYC).", "Together these used 9.6 vCPU-minutes."]}}